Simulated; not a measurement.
{"formula": "CdP4", "space_group": "P2_1/c", "property": "Seebeck coefficient against doping and temperature", "of": {"carriers": "holes"}, "method": {"name": "Boltzmann equation at a constant relaxation time, on HSE06's bands with spin–orbit coupling, as our own script fitted them to its levels and r²SCAN's", "program": "The DFT code and BoltzTraP2 26.3.1", "known_error": "In our tests on 16 doped crystals with gaps under 1 eV in r²SCAN, it missed 66 measured coefficients by 20 μV/K in the median, and nine in ten by under 70."}, "notes": ["BoltzTraP2 interpolated the bands from 483 k-points that symmetry leaves distinct, and misses further points near the edges by about 1 meV.", "Each mass is that of one parabolic band with as many holes and the same conductivity or Seebeck coefficient. Those are of the holes alone, and count the undoped crystal's own among them.", "The values without an axis are for grains of all orientations side by side. In so low a symmetry the axes are the conductivity's principal ones, which are found anew at each doping and temperature.", "While one sign of carrier conducts, the coefficient depends on how the relaxation time changes with energy, and not on its length. The second set of values has scattering in proportion to the density of states, which in doped crystals missed measurements by more, nearly always falling short, and sometimes had the wrong sign.", "Doping only moves the Fermi level in the static crystal's bands, which is crude at 10²¹ per cm³. Phonon drag and polarons are left out, and whether the crystal can be so doped or so heated isn't calculated."], "caution": "Some of these results are doubtful; see the notes after them.", "structure": {"cell": {"a": 5.289, "b": 5.176, "c": 7.66, "beta": 99.41}, "sites": [["Cd", "2a", 0, 0, 0], ["P", "4e", 0.2623, 0.2104, 0.7519], ["P", "4e", 0.3995, 0.602, 0.1003]], "relaxed_in": "r²SCAN", "starting_structure": "a measured one from the Crystallography Open Database"}, "values": {"net_doping_per_cm3": [1e+18, 1e+19, 1e+20, 1e+21], "seebeck_coefficient_microvolt_per_K": {"300 K": [349, 170, 90, 35], "600 K": [491, 304, 172, 67], "900 K": [585, 401, 233, 93]}, "seebeck_coefficient_with_scattering_by_density_of_states_microvolt_per_K": {"300 K": [285, 112, -9, 21], "600 K": [384, 193, 43, 38], "900 K": [455, 264, 98, 50]}, "seebeck_coefficient_by_axis_microvolt_per_K": {"best conducting": {"300 K": [356, 176, 89, 29], "600 K": [494, 305, 167, 58], "900 K": [585, 395, 223, 82]}, "second": {"300 K": [334, 154, 77, 45], "600 K": [468, 282, 167, 81], "900 K": [577, 395, 238, 109]}, "third": {"300 K": [351, 174, 112, 42], "600 K": [518, 332, 202, 78], "900 K": [593, 436, 264, 107]}}, "conductivity_over_relaxation_time_1e18_per_ohm_m_s": {"300 K": [0.1, 0.98, 7.8, 59], "600 K": [0.087, 0.85, 7.3, 58], "900 K": [0.075, 0.73, 6.8, 56]}, "conductivity_over_relaxation_time_by_axis_1e18_per_ohm_m_s": {"best conducting": {"300 K": [0.19, 1.8, 16, 100], "600 K": [0.17, 1.6, 14, 99], "900 K": [0.14, 1.4, 13, 94]}, "second": {"300 K": [0.082, 0.75, 4.3, 38], "600 K": [0.059, 0.56, 4.2, 38], "900 K": [0.048, 0.46, 4.1, 37]}, "third": {"300 K": [0.037, 0.35, 3.2, 36], "600 K": [0.034, 0.34, 3.4, 36], "900 K": [0.035, 0.34, 3.4, 35]}}, "undoped_seebeck_coefficient_microvolt_per_K": {"600 K": 266, "900 K": 187}, "undoped_seebeck_coefficient_with_scattering_by_density_of_states_microvolt_per_K": {"600 K": 694, "900 K": 429}, "undoped_seebeck_coefficient_by_axis_microvolt_per_K": {"best conducting": {"600 K": 694, "900 K": 517}, "second": {"600 K": -487, "900 K": -318}, "third": {"600 K": 285, "900 K": 180}}, "undoped_conductivity_over_relaxation_time_1e18_per_ohm_m_s": {"600 K": 0.00022, "900 K": 0.012}, "undoped_conductivity_over_relaxation_time_by_axis_1e18_per_ohm_m_s": {"best conducting": {"600 K": 0.00032, "900 K": 0.017}, "second": {"600 K": 0.00018, "900 K": 0.011}, "third": {"600 K": 0.00014, "900 K": 0.0077}}, "undoped_carriers_of_each_sign_per_cm3": {"600 K": 1600000000000000.0, "900 K": 1e+17}, "fermi_level_below_the_valence_band_top_eV": {"300 K": [-0.04, 0.04, 0.18, 0.41], "600 K": [-0.14, -0.02, 0.14, 0.41], "900 K": [-0.29, -0.11, 0.09, 0.39]}, "conductivity_mass_in_electron_masses": {"300 K": [0.28, 0.29, 0.36, 0.48], "600 K": [0.33, 0.33, 0.39, 0.49], "900 K": [0.38, 0.38, 0.42, 0.51]}, "seebeck_mass_in_electron_masses": {"300 K": [0.32, 0.34, 0.69, 1.2], "600 K": [0.49, 0.52, 0.81, 1.1], "900 K": [0.73, 0.76, 0.91, 1.1]}, "highest_power_factor_over_relaxation_time_1e10_W_per_m_K2_s": {"300 K": 12, "600 K": 33, "900 K": 55}, "doping_at_that_power_factor_per_cm3": {"300 K": 3e+20, "600 K": 4e+20, "900 K": 5e+20}, "seebeck_coefficient_at_that_power_factor_microvolt_per_K": {"300 K": 77, "600 K": 112, "900 K": 135}, "with_a_coefficient_of_at_least_100_microvolt_per_K": {"highest_power_factor_over_relaxation_time_1e10_W_per_m_K2_s": {"300 K": 3.4}, "doping_at_that_power_factor_per_cm3": {"300 K": 4e+19}, "seebeck_coefficient_at_that_power_factor_microvolt_per_K": {"300 K": 100}}, "gap_of_these_bands_eV": 1.03}, "ground_state": {"method": "r²SCAN", "program": "dft", "energy_above_hull_meV_per_atom": 0, "magnetic_order": "none"}, "notes_on_the_results": {"notes": ["The bands are r²SCAN's, corrected by a fit to HSE06's own levels at 52 k-points. Near the edges the fit misses a point that is left out of it by about 4 meV, on average.", "The bands have a gap of 1.03 eV, against a gap of 0.62 eV in r²SCAN with spin–orbit coupling.", "Within 0.3 eV of their top, the valence bands have maxima at Γ (one valley) and at a point near k = (0.24, 0.26, 0.15) (4 valleys, 0.21 eV lower). Here k is in the reciprocal axes of the conventional cell. Valleys with a barrier of under 15 meV between them count as one.", "The undoped crystal's own electrons and holes change the coefficient by 10 μV/K or more up to 10¹⁸ per cm³ at 900 K, and the second set's often at heavier doping and lower temperature too. Those values hang on the gap, and on giving electrons and holes the same relaxation time.", "The undoped values hang on the gap, and the coefficient above all on the assumption that electrons and holes have the same relaxation time. At 600 K they hold only for a perfect crystal, since a real one's defects can outnumber so few carriers. At 600 K the coefficient can be tens of μV/K off, since the sums count no state over 18 kT from the Fermi level. At 300 K the gap is too wide for the sums to give them.", "The highest power factor is sought among the dopings of 10¹⁷ to 10²¹ per cm³ that give the coefficient the carriers' own sign, and leave the Fermi level within 0.5 eV of the gap. At 300 K its coefficient is under 100 μV/K in size, so the carriers' own conduction of heat would leave a poor thermoelectric.", "The remaining notes are on the crystal's structure and ground state.", "At its size, the gap in r²SCAN is typically 20 to 40% too narrow, by our tests, and can be under half the real one."]}, "run_times": {"this_property": ["r²SCAN+SOC single point with band energies, 7 runs (10 atoms, 90 k-points): from 12 s (bands at 11 k-points) to 22 s (bands at 111 k-points) on 16 vCPUs (AMD EPYC), summing to 2.1 min.", "Gaussian-process model of a hybrid's correction to the bands, 3 runs: 1 to 2 s each on 4 vCPUs (AMD EPYC), summing to 5 s.", "HSE06+SOC single point with band energies, 2 runs (10 atoms, 24 k-points, light settings): 71 s (bands at 18 k-points) and 1.7 min (bands at 23 k-points) on 16 vCPUs (AMD EPYC).", "BoltzTraP2, band interpolation and Boltzmann transport (10 atoms, 7 bands, 483 irreducible k-points): 5 s on 4 vCPUs (AMD EPYC).", "BoltzTraP2, band interpolation and search for valleys (10 atoms, 7 bands, 483 irreducible k-points): 4 s on 4 vCPUs (AMD EPYC).", "Together these used 80 vCPU-minutes."]}}